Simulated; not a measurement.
{"formula": "KLi2TlF6", "space_group": "R3", "property": "band gap", "method": {"name": "HSE06, without phonons or spin–orbit coupling, but for the values that name the coupling", "program": "dft"}, "notes": ["HSE06's band edges were sought on its k-mesh, at points where the ground state's bands lie at or near their edges, and where its own levels pointed to a narrower gap. So a place that symmetry doesn't fix is usually taken from those bands, and is only rough.", "The change that spin–orbit coupling makes to the gap is from HSE06 made self-consistent with it.", "Coordinates of k are in the reciprocal axes of the conventional cell."], "values": {"band_gap_eV": 4.92, "gap_type": "indirect", "valence_top_at": "near k = (0, 0, 0.43)", "conduction_bottom_at": "Γ", "least_direct_gap_eV": 4.95, "least_direct_gap_at": "Γ", "band_gap_with_spin_orbit_eV": 4.91, "gap_type_with_spin_orbit": "indirect, but nearly direct", "least_direct_gap_with_spin_orbit_eV": 4.94}, "structure": {"cell": {"a": 5.519, "c": 14.406}, "sites": [["K", "3a", 0, 0, 0], ["Li", "3a", 0, 0, 0.2409], ["Li", "3a", 0, 0, 0.7369], ["Tl", "3a", 0, 0, 0.5269], ["F", "9b", 0.0106, 0.3735, 0.4759], ["F", "9b", 0.1253, 0.7803, 0.3029]], "relaxed_in": "r²SCAN", "starting_structure": "a calculated one from the Alexandria database"}, "ground_state": {"method": "r²SCAN", "program": "dft", "energy_above_hull_meV_per_atom": 54, "band_gap_eV": 3.59, "band_gap_with_spin_orbit_eV": 3.58, "magnetic_order": "none"}, "notes_on_the_results": {"notes": ["At their nearest, the two edges' k-points lie 0.19 Å⁻¹ apart."], "on_the_method": {"known_error": "In our tests on ten ionic halides to which it gave 4 to 6 eV, HSE06 was 1.1 to 2.6 eV narrower than the measured band gap."}}, "run_times": {"this_property": ["HSE06 single point with band energies, 2 runs (10 atoms): 6 s (3×3×3 k-mesh, bands at 1 k-point) and 19 s (50 k-points, bands at 3 k-points) on 16 vCPUs.", "HSE06+SOC single point with band energies (10 atoms, 3×3×3 k-mesh, bands at 1 k-point): 28 s on 16 vCPUs (AMD EPYC).", "Together these used 14 vCPU-minutes."]}}